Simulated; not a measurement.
{"formula": "Sr5InSi2", "space_group": "I4/mcm", "property": "relaxed structure and formation energy", "method": {"name": "r²SCAN", "program": "dft", "known_error": "On alloys and other crystals with few anions or none in our tests, it missed measured formation enthalpies by 0.05 eV per atom and volumes by 1.5% on average. Its competing phases and elements may have used any of our builds. Put on one zero, their energies agreed within 0.13 meV per atom in nine of ten, but about one magnetic run in fifty ended in another state."}, "notes": ["A learned potential took the relaxation's first steps, and DFT finished it. No distortion of lower symmetry was looked for, except any that an order of spins or orbitals brings, so the crystal may be unstable against one.", "The hull is built from a list of measured and predicted phases of these elements, in the same method. Most of those were relaxed by a learned potential and then loosely by DFT, which in a few left the potential's cell as it was.", "The states at the Fermi level are averaged over about 0.1 eV.", "A label such as Sr1 counts that element's sites, in the structure's order.", "The formation energy is relative to fcc Sr (ferromagnetic in r²SCAN, unlike the real metal; the moments lower that metal by about 8 meV per Sr atom), tetragonal In and diamond Si.", "Our list of phases has no other structure of this formula, so none was compared."], "caution": "Some of these results are doubtful; see the notes after them.", "structure": {"cell": {"a": 8.251, "c": 16.394}, "sites": [["Sr", "4c", 0, 0, 0], ["Sr", "16l", 0.1771, 0.6771, 0.1347], ["In", "4a", 0, 0, 0.25], ["Si", "8h", 0.3939, 0.8939, 0]], "relaxed_in": "r²SCAN", "before_relaxation": {"source": "a calculated one from the Alexandria database", "space_group": "I4/mcm", "cell": {"a": 8.264, "c": 16.349}, "sites": [["Sr", "4c", 0, 0, 0], ["Sr", "16l", 0.1773, 0.6773, 0.1356], ["In", "4a", 0, 0, 0.25], ["Si", "8h", 0.3941, 0.8941, 0]]}}, "values": {"formation_energy_eV_per_atom": -0.499, "energy_above_hull_meV_per_atom": 0, "cohesive_energy_eV_per_atom": 3.09, "band_gap_eV": 0.0, "states_at_fermi_level_per_eV_per_atom": 0.37, "unenhanced_sommerfeld_coefficient_mJ_per_K2_per_mol_of_atoms": 0.86, "density_g_per_cm3": 3.62, "volume_Å3_per_atom": 34.88, "magnetic_order": "antiferromagnetic", "kind_of_order_is_decided_in_this_method": false, "net_moment_μB_per_formula_unit": 0.0, "dimensions_of_bonding": 3, "is_polar": false, "nearest_neighbours_Å": {"Si–Si": 2.48, "Sr–Si": 3.27, "Sr–In": 3.58}, "neighbours": {"Sr1": "4 Si at 3.37 Å, 8 Sr at 3.76 Å and 2 In at 4.10 Å", "Sr2": "3 Si (2 at 3.27 and 1 at 3.36 Å), 2 In at 3.58 Å and 4 Sr (2 at 3.76, 1 at 4.13 and 1 at 4.15 Å)", "In": "10 Sr (8 at 3.58 and 2 at 4.10 Å)", "Si": "1 Si at 2.48 Å and 8 Sr (4 at 3.27, 2 at 3.36 and 2 at 3.37 Å)"}, "lowest_mixture_of_other_formulas": [{"formula": "Sr2Si", "space_group": "Pnma", "share_of_atoms": 0.75, "formation_energy_eV_per_atom": -0.463, "structure_is_from": "the Materials Project"}, {"formula": "SrIn", "space_group": "Fdd2", "share_of_atoms": 0.25, "formation_energy_eV_per_atom": -0.564, "structure_is_from": "the Materials Project"}], "energy_above_that_mixture_meV_per_atom": -11}, "notes_on_the_results": {"notes": ["The relaxed crystal is itself among the listed phases, one from Alexandria.", "The magnetic order is undecided, since the lowest states are too close to rank with confidence. DFT often gives a metal weak moments that the real one lacks, so this one's may not be real."]}, "run_times": {"relaxation_and_ground_state": ["The learned potential PET-MAD, first guess at the structure, which DFT may not use (16 atoms): 14 s on 4 vCPUs (AMD EPYC).", "r²SCAN single point, 3 runs (16 atoms): from 6 s (75 k-points, light settings) to 18 s (72 k-points, spin-polarised, light settings) on 4 vCPUs (AMD EPYC), summing to 37 s.", "r²SCAN single point, 11 runs (spin-polarised): from 10 s (16 atoms, 108 k-points, light settings) to 80 s (32 atoms, 64 k-points, light settings) on 16 vCPUs (AMD EPYC), summing to 5.4 min.", "r²SCAN relaxation (16 atoms, 75 k-points, spin-polarised, 5 steps): 19 s on 16 vCPUs (AMD EPYC).", "r²SCAN single point (16 atoms, 75 k-points, spin-polarised, light settings): 38 s on 16 vCPUs (AMD EPYC).", "r²SCAN single point with band energies (32 atoms, 100 k-points, bands at 43 k-points, spin-polarised): 78 s on 16 vCPUs (AMD EPYC).", "Together these used 2.1 vCPU-hours."]}}